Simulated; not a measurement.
{"formula": "Ti4AgBi", "space_group": "Cmmm", "property": "Bader charges", "method": {"name": "r²SCAN, with Bader's analysis of the density", "program": "our DFT code", "known_error": "In our tests on over 100 crystals, our DFT code's and VASP's mean charges of an element differed by 0.01 e in the median, and by about 0.3 e at most, in perchlorates, where our DFT code's match a calculation with all the electrons."}, "notes": ["Sites are numbered by element in the order of the structure's list, and are given only where an element's atoms differ by 0.05 e or more.", "A Bader charge is not an oxidation state: in a salt it's usually smaller, and in an alloy it also counts how the atoms share the space.", "Our own script averages the atoms' charges, and gives any maximum of the density on a bond between two like atoms of a non-metal or metalloid to those atoms.", "Electrons between the atoms, as in an electride, count as an atom's unless the density has a maximum there.", "The values leave out spin–orbit coupling.", "The remaining notes are on the crystal's structure and ground state.", "r²SCAN can give a metal moments that are too large, or that the real one lacks, and can choose the wrong order."], "caution": "The crystal's structure or ground state is in some doubt; see the notes after the results.", "values": {"mean_charges_e": {"Ti": 0.57, "Ag": -1.09, "Bi": -1.19}, "charges_of_unlike_sites_e": {"Ti1": 0.64, "Ti2": 0.5}, "mean_basin_volumes_Å3": {"Ti": 14.9, "Ag": 23.0, "Bi": 28.6}}, "structure": {"cell": {"a": 4.8, "b": 9.945, "c": 4.653}, "sites": [["Ti", "4i", 0, 0.3252, 0], ["Ti", "4j", 0, 0.1743, 0.5], ["Ag", "2a", 0, 0, 0], ["Bi", "2c", 0.5, 0, 0.5]], "relaxed_in": "r²SCAN", "starting_structure": "a calculated one from the Alexandria database"}, "ground_state": {"method": "r²SCAN", "program": "our DFT code", "energy_above_hull_meV_per_atom": 59, "magnetic_order": "antiferromagnetic"}, "notes_on_the_results": {"notes": ["The remaining notes are on the crystal's structure and ground state.", "Against the structure on which the magnetic orders were first compared, the lowest one's relaxation strains the crystal by up to 3.1%."]}, "run_times": {"this_property": ["Our DFT code, r²SCAN single point with Bader charges (12 atoms, 432 k-points, spin-polarised): 62 s on 16 vCPUs (AMD EPYC)."]}}